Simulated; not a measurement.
{"formula": "TlCuHfSe3", "space_group": "Cmcm", "property": "orbital make-up of the electronic states", "method": {"name": "r²SCAN, with Löwdin's projections of the states", "program": "our DFT code", "known_error": "In our tests on 61 crystals, our DFT code and VASP agreed within 0.05 eV on a centre and 1 point on a share nine times in ten, but another choice of orbitals often changes a share by 10 to 60% of itself, and typically moves a centre by 0.1 eV, or by 0.3 for an early metal's d and 0.7 for a metal's p."}, "notes": ["Our DFT code projects the states on free atoms' orbitals, made orthogonal by Löwdin's method, and our own script averages over energy, so counts and shares are approximate.", "A shell's centre is the mean energy of the middle 80% of its filled states, over all its element's atoms, and its marks are the means around their 10% and 90% points. Its count includes its share of the bonds, so a formally empty shell has one too.", "Energies are from the valence-band top, and states are counted down to −12 eV, or −17 for Tl 6s, Tl 6p, Hf 5d and Se 4p. A shell may have gaps between its marks, so its centre is a mean and needn't be a level. Weight in a distant band can pull a mark far out, and the centre too.", "The shares of the highest filled and the lowest empty state are means over any states that are degenerate with them. Those within 0.3 eV can differ, since a flatter band nearby can outweigh that state.", "The rest of the states lies in shells that aren't named, such as most elements' outer s, or in no orbital, as between the atoms. Most metals' empty p shells aren't projected on, so their neighbours' counts and shares take in part of that weight.", "These states are calculated without spin–orbit coupling, which would split Hf 5d, Se 4p and Tl 6p.", "The remaining notes are on the crystal's structure and ground state.", "r²SCAN puts Cu's and Ag's filled d levels too high, so such a compound's gap is typically 0.6 to 1.1 eV too narrow, and can close."], "structure": {"cell": {"a": 3.848, "b": 14.698, "c": 10.142}, "sites": [["Tl", "4c", 0, 0.2516, 0.25], ["Cu", "4c", 0, 0.5375, 0.25], ["Hf", "4a", 0, 0, 0], ["Se", "4c", 0, 0.9355, 0.25], ["Se", "8f", 0, 0.3758, 0.549]], "relaxed_in": "r²SCAN", "starting_structure": "a calculated one from the Materials Project"}, "values": {"filled_shells": {"Tl 6s": {"electrons_per_atom": 1.9, "centre_eV": -5.21, "lower_mark_eV": -6.8, "upper_mark_eV": -2.4}, "Tl 6p": {"electrons_per_atom": 0.9, "centre_eV": null, "lower_mark_eV": null, "upper_mark_eV": -1.5}, "Cu 3d": {"electrons_per_atom": 9.7, "centre_eV": -2.51, "lower_mark_eV": -3.9, "upper_mark_eV": -1.1}, "Hf 5d": {"electrons_per_atom": 2.7, "centre_eV": null, "lower_mark_eV": null, "upper_mark_eV": -1.5}, "Se 4p": {"electrons_per_atom": 4.6, "centre_eV": -3.33, "lower_mark_eV": -5.5, "upper_mark_eV": -1.1}}, "shares_within_0.3_eV_of_the_valence_band_top_percent": {"Se 4p": 62, "Cu 3d": 30, "Hf 5d": 5, "Tl 6p": 1, "the rest": 2}, "shares_within_0.3_eV_of_the_conduction_band_bottom_percent": {"Hf 5d": 75, "Se 4p": 11, "Tl 6p": 3, "Cu 3d": 2, "the rest": 8}, "shares_of_the_highest_filled_state_percent": {"Se 4p": 70, "Cu 3d": 29, "the rest": 1}, "shares_of_the_lowest_empty_state_percent": {"Hf 5d": 82, "Tl 6p": 7, "Se 4p": 6, "Cu 3d": 1, "the rest": 5}}, "ground_state": {"method": "r²SCAN", "program": "our DFT code", "energy_above_hull_meV_per_atom": 0, "magnetic_order": "none"}, "notes_on_the_results": {"notes": ["Part of Tl 6p lies far down, among the s bands, which pull its lower mark down to −13.6 eV, and can pull its centre too, which comes out at −5.63 eV, so neither is given as a value.", "Part of Hf 5d lies far down, among the s bands, which pull its lower mark down to −10.8 eV, and can pull its centre too, which comes out at −3.92 eV, so neither is given as a value."]}, "run_times": {"this_property": ["Our DFT code, r²SCAN single point with density of states (12 atoms, 192 k-points, 1,350-point k-mesh for the density of states): 48 s on 16 vCPUs (AMD EPYC)."]}}